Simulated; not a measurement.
{"formula": "Zr3Pd2Al", "space_group": "P4/mmm", "property": "relaxed structure and formation energy", "method": {"name": "r²SCAN", "program": "dft", "known_error": "On alloys and other crystals with few anions or none in our tests, it missed measured formation enthalpies by 0.05 eV per atom and volumes by 1.5% on average. Its competing phases and elements may have used any of our builds. Put on one zero, their energies agreed within 0.13 meV per atom in nine of ten, but about one magnetic run in fifty ended in another state."}, "notes": ["The hull is built from a list of measured and predicted phases of these elements, in the same method. Most of those were relaxed by a learned potential and then loosely by DFT, which in a few left the potential's cell as it was.", "In our tests the cohesive energies of 22 transition metals missed by 0.4 eV per atom on average, and a compound carries its elements' errors in proportion.", "The states at the Fermi level are averaged over about 0.1 eV.", "A label such as Zr1 counts that element's sites, in the structure's order.", "The formation energy is relative to ω-Zr (lower in r²SCAN than its usual form), fcc Pd (ferromagnetic in r²SCAN, unlike the real metal; the moments lower that metal by about 10 meV per Pd atom) and fcc Al.", "Our list of phases has no other structure of this formula, so none was compared."], "structure": {"cell": {"a": 3.049, "c": 11.932}, "sites": [["Zr", "1a", 0, 0, 0], ["Zr", "2g", 0, 0, 0.3279], ["Pd", "2h", 0.5, 0.5, 0.1621], ["Al", "1d", 0.5, 0.5, 0.5]], "relaxed_in": "r²SCAN", "before_relaxation": {"source": "a calculated one from the Alexandria database", "space_group": "P4/mmm", "cell": {"a": 3.042, "c": 12.146}, "sites": [["Zr", "1a", 0, 0, 0], ["Zr", "2g", 0, 0, 0.3299], ["Pd", "2h", 0.5, 0.5, 0.1634], ["Al", "1d", 0.5, 0.5, 0.5]]}}, "values": {"formation_energy_eV_per_atom": -0.553, "energy_above_hull_meV_per_atom": 93, "cohesive_energy_eV_per_atom": 5.36, "band_gap_eV": 0.0, "states_at_fermi_level_per_eV_per_atom": 0.91, "unenhanced_sommerfeld_coefficient_mJ_per_K2_per_mol_of_atoms": 2.14, "density_g_per_cm3": 7.69, "volume_Å3_per_atom": 18.49, "magnetic_order": "none", "dimensions_of_bonding": 3, "is_polar": false, "nearest_neighbours_Å": {"Zr–Pd": 2.9, "Zr–Al": 2.98}, "neighbours": {"Zr1": "8 Pd at 2.90 Å and 4 Zr at 3.05 Å [cuboctahedron]", "Zr2": "4 Pd at 2.93 Å, 4 Al at 2.98 Å and 4 Zr at 3.05 Å [cuboctahedron]", "Pd": "8 Zr (4 at 2.90 and 4 at 2.93 Å) and 4 Pd at 3.05 Å [cuboctahedron]", "Al": "8 Zr at 2.98 Å and 4 Al at 3.05 Å [cuboctahedron]"}, "lowest_mixture_of_other_formulas": [{"formula": "ZrPd", "space_group": "Cmcm", "share_of_atoms": 0.583, "formation_energy_eV_per_atom": -0.68, "structure_is_from": "the Materials Project"}, {"formula": "Zr4Al3", "space_group": "P6/mmm", "share_of_atoms": 0.292, "formation_energy_eV_per_atom": -0.512, "structure_is_from": "the Materials Project"}, {"formula": "ZrPdAl", "space_group": "P-62c", "share_of_atoms": 0.125, "formation_energy_eV_per_atom": -0.801, "structure_is_by_analogy": true}], "energy_above_that_mixture_meV_per_atom": 93}, "notes_on_the_results": {"notes": ["DFT reaches this structure both by itself and after a learned potential has taken the relaxation's first steps. No distortion of lower symmetry was looked for, except any that an order of spins or orbitals brings, so the crystal may be unstable against one.", "No lower state came from starting with parallel or opposed spins."]}, "run_times": {"relaxation_and_ground_state": ["The learned potential PET-MAD, first guess at the structure, which DFT may not use (6 atoms): 11 s on 4 vCPUs (AMD EPYC).", "r²SCAN single point, 17 runs: from 6 s (6 atoms, 256 k-points, light settings) to 31 s (12 atoms, 128 k-points, spin-polarised, light settings) on 4 vCPUs (Intel Xeon), summing to 5.0 min.", "r²SCAN relaxation, 4 runs (6 atoms, 324 k-points, spin-polarised): from 13 s (5 steps) to 24 s (9 steps) on 16 vCPUs, summing to 70 s.", "r²SCAN relaxation, 2 runs (6 atoms): 12 s (324 k-points, 2 steps) and 21 s (243 k-points, spin-polarised, 4 steps) on 4 vCPUs (Intel Xeon).", "r²SCAN single point with band energies (6 atoms, 392 k-points, bands at 196 k-points): 28 s on 4 vCPUs (Intel Xeon).", "Together these used 44 vCPU-minutes."]}}